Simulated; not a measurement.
{"formula": "Cr3SeBr7", "space_group": "P3m1", "property": "electric field gradients and quadrupole couplings", "method": {"name": "r²SCAN+U+rVV10 (U = 1 eV on Cr)", "program": "dft", "known_error": "In our tests on 74 crystals, none a known magnet or with a U, 83 quadrupole couplings lay typically 10% from the measured ones, but small ones can be far off, and in four salts with nearly degenerate d orbitals Fe's Mössbauer splittings were mostly 1.6 to 3 times too large."}, "notes": ["The gradients are for atoms at rest. Vzz is the tensor's principal value of largest size. A coupling is the size of eQVzz/h, for the isotope's tabulated quadrupole moment Q (Stone, IAEA, INDC(NDS)-0833, 2021). A site's number counts its element's sites in the structure's order.", "The gradients are those of the magnetic state, whose order, uneven filling of the orbitals or slight distortion can give a site a gradient or an asymmetry that the structure's symmetry forbids. Where it makes a site's atoms differ, the largest is given. An NQR line leaves out the hyperfine field of that order, which would split it.", "The remaining notes are on the crystal's structure and ground state.", "In our tests on five chlorides and bromides, the gap in r²SCAN with a U was up to 1.5 eV too narrow.", "r²SCAN+U+rVV10 can choose the wrong magnetic order, or give one to a crystal that really has none."], "structure": {"cell": {"a": 7.299, "c": 6.068}, "sites": [["Cr", "3d", 0.1636, 0.8364, 0], ["Se", "1a", 0, 0, 0.2269], ["Br", "1b", "1/3", "2/3", 0.7516], ["Br", "3d", 0.4959, 0.5041, 0.2305], ["Br", "3d", 0.8378, 0.1622, 0.7618]], "relaxed_in": "r²SCAN+U+rVV10 (U = 1 eV on Cr)", "starting_structure": "a calculated one, made by putting other elements into a structure from the Materials Project or the Crystallography Open Database and relaxing it with the learned potential PET-OMat"}, "values": {"sites": {"Cr": {"Vzz_1e21_V_per_m2": -0.83, "asymmetry": 0.03, "isotope": "53Cr", "quadrupole_coupling_size_MHz": 3.01, "highest_NQR_line_MHz": 1.51}, "Se": {"Vzz_1e21_V_per_m2": -6.17, "asymmetry": 0.0}, "Br1": {"Vzz_1e21_V_per_m2": -2.85, "asymmetry": 0.0, "Vzz_axis": "along c", "isotope": "79Br", "quadrupole_coupling_size_MHz": 21.3, "highest_NQR_line_MHz": 10.6}, "Br2": {"Vzz_1e21_V_per_m2": -31.2, "asymmetry": 0.34, "Vzz_axis": "at 89° to its shortest bond (to Cr)", "isotope": "79Br", "quadrupole_coupling_size_MHz": 233, "highest_NQR_line_MHz": 119}, "Br3": {"Vzz_1e21_V_per_m2": -31.0, "asymmetry": 0.07, "Vzz_axis": "at 89° to its shortest bond (to Cr)", "isotope": "79Br", "quadrupole_coupling_size_MHz": 231, "highest_NQR_line_MHz": 116}}}, "ground_state": {"method": "r²SCAN+U+rVV10", "program": "dft", "energy_above_hull_meV_per_atom": 12, "magnetic_order": "ferromagnetic"}, "notes_on_the_results": {"notes": ["By Löwdin's projections, Br1's p orbital along the axis of Vzz holds 1.80 electrons, and the two across it 1.78 each on average; Br2's p orbital along the axis of Vzz holds 1.95 electrons, and the two across it 1.71 each on average; Br3's p orbital along the axis of Vzz holds 1.94 electrons, and the two across it 1.71 each on average. These counts move charge from anions to cations, so they compare only between sites with like neighbours, and to about 0.03 electron. In our tests such counts followed large changes of a gradient, but not always those of about 10%."]}, "run_times": {"this_property": ["r²SCAN+U+rVV10 single point with electric field gradients (11 atoms, 150 k-points, spin-polarised): 38 s on 16 vCPUs (Intel Xeon).", "r²SCAN+U+rVV10 single point (11 atoms, 150 k-points, spin-polarised): 26 s on 16 vCPUs (Intel Xeon).", "Together these used 17 vCPU-minutes."]}}